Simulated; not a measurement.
{"fragment": "NH2", "formula": "H2N", "covered_by": "cod*, 2 in the cell, or 1.3 a nm²", "abbreviations": {"cod": "1,5-cyclooctadiene, C8H12"}, "face": "Ru(0001)", "about": "Part of a network of reactions for the thermal atomic layer deposition of Ru on itself. The slab was cut from the crystal at rev-vdW-DF2's lattice (a = 2.711, c = 4.276 Å), and is 6.4 Å thick, with its lowest 50% of atoms held. In rev-vdW-DF2's tests of this slab with Cl, CO and an adatom, a finer k-mesh than the energies' moved an energy of adsorption by up to 0.01 eV (0.5%), a wider cell (where the site was the same) by 0.01 eV (0.6%), and more held layers by 0.07 eV (3.3%), where the percentages are of those energies' mean size.", "method": "Plane-wave PAW DFT in our DFT code. rev-vdW-DF2 made the structures and vibrations, from starts that learned potentials proposed, and r²SCAN+rVV10, optB88-vdW and RPBE are single points on those structures. optB88-vdW is close kin to rev-vdW-DF2, so their agreement shows little. RPBE has no dispersion, so it binds large fragments too weakly, to the slab and to each other. A star marks what is adsorbed. Energies are electronic, with no zero-point energy unless they say so. PET-MAD ran with D3 dispersion. The slab is Ru100, with its lowest 50 atoms held, in a cell of 1.59 nm² by 25 Å, with a dipole correction. Its k-mesh is 2×2 shifted for structures and 3×3 shifted for energies, which are extrapolated from a Gaussian smearing of 0.2 eV. Each energy had a search for lower electronic states. rev-vdW-DF2's also tested for a magnet, and the other methods have spin only where it found one. In a bond or a structure the slab's atoms are marked (s) and the layer's (l), and z is from the slab's highest atom under the layer alone. Atoms count as bonded within 1.22 times the sum of their covalent radii plus 0.1 Å, and hollows of different stacking aren't told apart. Wavenumbers are with the slab held still, so by the reduced mass the stretch of a bond to one of its atoms is too low, by up to about half where that atom is much the lighter. The layer is held still too, so the stretch of a heavy atom's bond to one of its light atoms can be several times too low. The layer's copies are spectators, and whatever the equation names is added to them. Every structure has that same count, which stay whole on the slab but are arranged anew, and its energy is taken against the layer alone, as its own search arranged it, which needn't be the lowest way. What is added can squeeze the spectators into the rest of a small cell, which can cost more than on a wide face at this coverage. Only a metal atom that is added, bare or in a complex, may bond to spectators, and not if one of its ligands is their like. Any other bond to one counts as another species, and so as another step. Whether such a layer would form, or last at a process's temperature, isn't tested here.", "the_layer_alone_in_rev-vdW-DF2": {"copies_by_their_bonds": {"C to 2 Ru (×4); H to 1 Ru (×4)": 1, "C to 1 Ru (×4); H to 1 Ru (×2)": 1}}, "known_errors": ["Against 9 binding energies of H, O and small molecules on Ru, Rh and Ir, derived from measurements, the mean absolute error was 0.33 eV (29% of the mean size) in rev-vdW-DF2, 0.49 (43%) in r²SCAN+rVV10, 0.33 (29%) in optB88-vdW and 0.29 (25%) in RPBE. In rev-vdW-DF2, all of them were too strong. RPBE's error is mostly that of NH₃ and two alkanes, which it binds too weakly or not at all. In rev-vdW-DF2, 7 differences between them of over 0.2 eV (0.61 on average) were 25% off, and 100% had the right sign. So rev-vdW-DF2 missed our pass mark (0.2 eV and 25%, with differences under 50% off and 85% right in sign). Trends between faces are barely tested. No measured case had a halogen, a precursor or a large ligand, or was on Mo or a compound.", "That check is of clean faces. Among spectators only two values were checked, water's binding among O on Ru and CO's barrier to burning among O on Rh (with 0.44 of a layer, against the measured 0.5), and the mean absolute error was 0.18 eV (20% of the mean size) in rev-vdW-DF2, 0.33 (37%) in r²SCAN+rVV10, 0.18 (21%) in optB88-vdW and 0.27 (30%) in RPBE. These are too few for a pass.", "A lower arrangement may exist. A fragment that is no step's reactant has seldom had such a start.", "Of 161 random states and tops on covered faces, a search twice as long from another seed found one lower by over 0.1 eV for 29 (18%), by 1.12 eV at most, and only a higher one for 25. It found one for 1 of the 2 that had none.", "In 14 random cases with no spin in the narrower cells, VASP's r²SCAN+rVV10 gave the saddles' heights over their two ends within 0.008 eV of this program's on average (1.0% of their mean size), and 0.04 eV at worst."], "search": "The learned potential PET-MAD relaxed 73 starts, and then 32 changes to the lowest. Some were set aside, as a spectator broke up (12 starts). Another learned potential relaxed the lowest again. DFT relaxed 4 of the proposed structures.", "reaction": "NH3(g) → NH2* + 0.5 H2(g)", "its_energy_eV": {"covered": {"rev-vdW-DF2": -0.6, "r²SCAN+rVV10": -0.65, "optB88-vdW": -0.6, "RPBE": -0.03, "range": "0.62 eV, 132% of their mean size (0.05 eV without RPBE)", "signs": "too near zero to tell"}, "clean": {"rev-vdW-DF2": -0.75, "r²SCAN+rVV10": -0.81, "optB88-vdW": -0.73, "RPBE": -0.18}}, "rise_from_the_clean_face_eV": {"rev-vdW-DF2": 0.14, "r²SCAN+rVV10": 0.16, "optB88-vdW": 0.13, "RPBE": 0.15, "range": "0.03 eV, 21% of their mean size (0.03 eV without RPBE)", "signs": "agree"}, "in_rev-vdW-DF2": {"bonded": "N to 2 Ru", "bonded_on_the_clean_face": "N to 2 Ru", "bonds_to_the_slab_Å": {"N1–Ru(s)": [2.11, 2.12]}, "own_bonds_Å": {"N1–H2": 1.02, "N1–H3": 1.02}, "bader_charge_e": -0.36, "bader_charges_e": {"N1": -1.06, "H2": 0.35, "H3": 0.35}, "work_function_eV": {"the_layer_alone": 3.68, "with_it": 3.51}, "wavenumbers_cm-1": "160 300 469 626 635 679 1485 3313 3406", "to_the_nearest_spectators_Å": ["H2–H(l) 3.30", "H2–H(l) 3.72"], "structure_Å": "N1 0.00 0.00 1.24; H2 -0.01 0.83 1.84; H3 -0.02 -0.83 1.83; Ru(s) -1.32 0.05 -0.41; Ru(s) 1.32 0.04 -0.42; H(l) 3.10 1.10 2.91; H(l) -1.25 4.31 1.40"}, "notes": ["Some of the clean face's values are from a cell of another width."], "run_times": ["a search for a fragment's layers with the learned potential PET-MAD (260 atoms): 7,534 s on 16 vCPUs (AMD EPYC).", "anneals by molecular dynamics, and relaxations with a learned potential, and not DFT (140 atoms): 61 s on one shared H100.", "relaxations with a learned potential, and not DFT, 2 runs (140 to 143 atoms): 1 s each on one shared H100.", "rev-vdW-DF2 relaxation of a slab in our DFT code, 9 runs (140 to 143 atoms): 197 to 620 s each on 16 vCPUs (AMD EPYC, Intel Xeon).", "rev-vdW-DF2 single point on a slab in our DFT code, with a search for lower electronic states, 3 runs (140 to 143 atoms): 154 to 1,228 s each on 16 vCPUs (AMD EPYC, Intel Xeon).", "a search for a fragment's poses with the learned potential PET-MAD (103 atoms): 117 s on 16 vCPUs (Intel Xeon).", "a search for a fragment's poses among spectators with the learned potential PET-MAD (143 atoms): 404 s on 16 vCPUs (AMD EPYC).", "r²SCAN+rVV10 single point on a slab in our DFT code, with a search for lower electronic states, 2 runs (140 to 143 atoms): 619 to 937 s each on 16 vCPUs (AMD EPYC, Intel Xeon).", "optB88-vdW single point on a slab in our DFT code, with a search for lower electronic states, 2 runs (140 to 143 atoms): 165 to 318 s each on 16 vCPUs (AMD EPYC, Intel Xeon).", "RPBE single point on a slab in our DFT code, with a search for lower electronic states, 2 runs (140 to 143 atoms): 93 to 106 s each on 16 vCPUs (AMD EPYC).", "rev-vdW-DF2 force constants of an adsorbate by finite differences in our DFT code (143 atoms): 1,993 s on 16 vCPUs (Intel Xeon)."]}